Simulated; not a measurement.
{"formula": "Rb2NpPuSe4", "space_group": "P2/m", "property": "orbital make-up of the electronic states", "method": {"name": "r²SCAN+rVV10, with Löwdin's projections of the states", "program": "our DFT code", "known_error": "In our tests on 61 crystals, our DFT code and VASP agreed within 0.05 eV on a centre and 1 point on a share nine times in ten, but another choice of orbitals often changes a share by 10 to 60% of itself, and typically moves a centre by 0.1 eV, or by 0.3 for an early metal's d and 0.7 for a metal's p."}, "notes": ["Our DFT code projects the states on free atoms' orbitals, made orthogonal by Löwdin's method, and our own script averages over energy, so counts and shares are approximate.", "A shell's centre is the mean energy of the middle 80% of its filled states, over all its element's atoms, and its marks are the means around their 10% and 90% points. Its count includes its share of the bonds, so a formally empty shell has one too.", "Energies are from the valence-band top, and states are counted down to −12 eV, or −17 for Rb 4p, Np 6d, Pu 6d and Se 4p. A shell may have gaps between its marks, so its centre is a mean and needn't be a level. Weight in a distant band can pull a mark far out, and the centre too.", "In reality the 5f states of Np and Pu are much changed by spin–orbit coupling and by correlation, which are left out, so their figures are only a rough guide.", "The shares of the highest filled and the lowest empty state are means over any states that are degenerate with them. Those within 0.3 eV can differ, since a flatter band nearby can outweigh that state.", "The rest of the states lies in shells that aren't named, such as most elements' outer s, or in no orbital, as between the atoms. Most metals' empty p shells aren't projected on, so their neighbours' counts and shares take in part of that weight.", "The d shells of Np and Pu are wide enough to take in part of the neighbours' states, so their weight in the filled states can be too high.", "These states are calculated without spin–orbit coupling, which would split Rb 4p and Se 4p, and could mix or swap the make-up of the band edges.", "The remaining notes are on the crystal's structure and ground state.", "A partly filled 5f shell has several states in r²SCAN, and a calculation can end in one that is up to 0.1 eV per atom above the lowest, with another gap and another ranking of the magnetic orders.", "The ground state's moments on neptunium and plutonium are the spins alone, without the orbital moments that spin–orbit coupling brings. The real moments on neptunium and plutonium, and their order, may be quite different, or they may vanish.", "r²SCAN puts the filled 5f levels of neptunium and plutonium too high and the empty ones too low, so the real gap may be much wider than r²SCAN's.", "With spin–orbit coupling a gap in r²SCAN+rVV10 is usually too narrow, so it needn't be nearer the real one than the gap without.", "r²SCAN+rVV10 can choose the wrong magnetic order, or give one to a crystal that really has none."], "caution": "The crystal's structure or ground state is in some doubt; see the notes after the results.", "values": {"filled_shells": {"Rb 4p": {"electrons_per_atom": 6.0, "centre_eV": -11.8, "lower_mark_eV": -12.2, "upper_mark_eV": -11.6}, "Np 6d": {"electrons_per_atom": 1.9, "centre_eV": null, "lower_mark_eV": null, "upper_mark_eV": -2.3}, "Np 5f": {"electrons_per_atom": 4.2, "centre_eV": -0.72, "lower_mark_eV": -2.0, "upper_mark_eV": -0.4}, "Pu 6d": {"electrons_per_atom": 2.0, "centre_eV": null, "lower_mark_eV": null, "upper_mark_eV": -2.3}, "Pu 5f": {"electrons_per_atom": 5.3, "centre_eV": -1.06, "lower_mark_eV": -2.3, "upper_mark_eV": -0.5}, "Se 4p": {"electrons_per_atom": 4.7, "centre_eV": -2.83, "lower_mark_eV": -3.9, "upper_mark_eV": -2.0}}, "shares_within_0.3_eV_of_the_valence_band_top_percent": {"Np 5f": 67, "Se 4p": 17, "Pu 5f": 11, "Np 6d": 2, "Pu 6d": 1, "the rest": 2}, "shares_within_0.3_eV_of_the_conduction_band_bottom_percent": {"Pu 5f": 87, "Se 4p": 5, "Np 6d": 3, "Np 5f": 2, "Pu 6d": 1, "the rest": 2}, "shares_of_the_highest_filled_state_percent": {"Np 5f": 68, "Se 4p": 26, "Pu 5f": 5, "the rest": 1}, "shares_of_the_lowest_empty_state_percent": {"Pu 5f": 98, "Np 6d": 2}, "other_spins_edge_below_the_valence_band_top_eV": 1.74, "other_spins_edge_above_the_conduction_band_bottom_eV": 0.98, "top_and_bottom_have_opposite_spins": false}, "structure": {"cell": {"a": 7.46, "b": 4.345, "c": 8.261, "beta": 107.7}, "sites": [["Rb", "1a", 0, 0, 0], ["Rb", "1e", 0.5, 0.5, 0], ["Np", "1f", 0, 0.5, 0.5], ["Pu", "1g", 0.5, 0, 0.5], ["Se", "2m", 0.2339, 0, 0.7006], ["Se", "2n", 0.2674, 0.5, 0.3002]], "relaxed_in": "r²SCAN+rVV10", "starting_structure": "a calculated one from the Alexandria database"}, "ground_state": {"method": "r²SCAN+rVV10", "program": "our DFT code", "energy_above_hull_meV_per_atom": 0, "magnetic_order": "ferromagnetic"}, "notes_on_the_results": {"notes": ["Part of Np 6d lies far down, among the s bands, which pull its lower mark down to −12.9 eV, and can pull its centre too, which comes out at −4.21 eV, so neither is given as a value.", "Part of Pu 6d lies far down, among the s bands, which pull its lower mark down to −13.0 eV, and can pull its centre too, which comes out at −4.68 eV, so neither is given as a value.", "The highest energy at which Rb 4p holds most of the states is −11.38 eV, and the next band begins 6.80 eV above that.", "The remaining notes are on the crystal's structure and ground state.", "The gap depends on the magnetic order: on the k-points of the final runs in r²SCAN+rVV10, an order with opposed spins at +15.1 meV per Np or Pu atom has a gap about 0.5 eV wider than the given order's."]}, "run_times": {"this_property": ["Our DFT code, r²SCAN+rVV10 single point with density of states (8 atoms, 112 k-points, 728-point k-mesh for the density of states, spin-polarised): 7.6 min on 16 vCPUs (Intel Xeon)."]}}